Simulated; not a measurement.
{"formula": "PdS2", "space_group": "P2_1/c", "property": "Bader charges", "method": {"name": "r²SCAN+rVV10, with Bader's analysis of the density", "program": "our DFT code", "known_error": "In our tests on over 100 crystals, our DFT code's and VASP's mean charges of an element differed by 0.01 e in the median, and by about 0.3 e at most, in perchlorates, where our DFT code's match a calculation with all the electrons."}, "notes": ["A Bader charge is not an oxidation state: in a salt it's usually smaller, and in an alloy it also counts how the atoms share the space.", "Our own script averages the atoms' charges, and gives any maximum of the density on a bond between two like atoms of a non-metal or metalloid to those atoms."], "caution": "The crystal's structure or ground state is in some doubt; see the notes after the results.", "structure": {"cell": {"a": 3.982, "b": 5.441, "c": 5.551, "beta": 107.62}, "sites": [["Pd", "2a", 0, 0, 0], ["S", "4e", 0.1682, 0.1035, 0.6464]], "relaxed_in": "r²SCAN+rVV10", "starting_structure": "a calculated one from the Alexandria database"}, "values": {"mean_charges_e": {"Pd": 0.39, "S": -0.2}, "mean_basin_volumes_Å3": {"Pd": 17.9, "S": 19.7}}, "ground_state": {"method": "r²SCAN+rVV10", "program": "our DFT code", "energy_above_hull_meV_per_atom": 0, "magnetic_order": "none"}, "notes_on_the_results": {"notes": ["The remaining notes are on the crystal's structure and ground state.", "At its size, the gap in r²SCAN+rVV10 is typically 20 to 40% too narrow, by our tests, and can be under half the real one."]}, "run_times": {"this_property": ["Our DFT code, r²SCAN+rVV10 single point with Bader charges (6 atoms, 320 k-points): 15 s on 4 vCPUs (AMD EPYC)."]}}